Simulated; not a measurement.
{"formula": "ZrSiO4", "space_group": "I4_1/amd", "property": "the elastic constants, and the bulk, shear and Young's moduli", "method": {"name": "small strains, starting from the crystal as relaxed in LAK", "program": "VASP 6.6.1", "run_in": "LAK", "as_run": ["VASP strained the relaxed crystal, in LAK."], "in_general": "The cell is strained slightly along each independent direction, its atoms are relaxed, and the elastic constants are read from the stresses, in the ground state's own method and magnetic order. The moduli are Hill's means for a dense polycrystal at 0 K. They say how a perfect crystal gives at first, and nothing of when it yields or breaks. Our DFT code, VASP or ABINIT gives the forces and stresses, and our own scripts fit the constants to them. Outside our DFT code they also relax the atoms, and they correct VASP's stress for its cutoff."}, "notes": ["VASP strained the relaxed crystal, in LAK."], "values": {"bulk_modulus_in_GPa": 222, "shear_modulus_in_GPa": 104, "Young's_modulus_in_GPa": 270}, "structure": {"origin_choice": 2, "cell": {"a": 6.657, "c": 6.016}, "sites": [["Zr", "4a", 0, 0.75, 0.125], ["Si", "4b", 0, 0.25, 0.375], ["O", "16h", 0, 0.0668, 0.1968]], "relaxed_in": "LAK", "starting_structure": "a measured one from the Crystallography Open Database"}, "notes_on_the_results": {"notes": ["Elastic constants in GPa (atoms relaxed under strains of about 1%, x along a and y in the plane of a and b): C₁₁ = 406, C₁₂ = 61.1, C₁₃ = 154, C₃₃ = 473, C₄₄ = 108, C₆₆ = 48.0.", "A polycrystal, by Hill's mean: bulk modulus 222 GPa, shear modulus 104 GPa, Young's modulus 270 GPa, Poisson's ratio 0.30."]}, "run_times": {"this_calculation": ["The learned potential PET-OMat, finite-difference Hessian to precondition DFT's relaxation, 4 runs (12 atoms): 8 to 10 s each on 4 vCPUs (AMD EPYC), summing to 36 s.", "VASP, LAK relaxation in a fixed cell for the elastic constants, 4 runs (12 atoms, 144 k-points, 3 steps): 2.1 to 2.3 min each on 16 vCPUs, summing to 9.0 min.", "Together these used 2.4 vCPU-hours."]}}